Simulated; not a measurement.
{"formula": "Sr2ZnBr6", "space_group": "P2_1/c", "property": "refractive index and optical absorption", "method": {"name": "r²SCAN+rVV10 by independent particles, moved to HSE06's gap, without excitons, local fields, phonons or spin–orbit coupling", "program": "dft", "known_error": "In our tests on 54 crystals with direct gaps over 1.2 eV, it missed the refractive index measured below the gap by 3% on average, while Abbe numbers were about a quarter too high, and absorption near the edge was often only half the measured."}, "notes": ["The onsets rest on HSE06's gap, which is too narrow in such halides, and leave out excitons, which lower a real edge and so take back part of that error. In our tests on five, that gap lay from 1.5 eV under the measured edge of absorption to 0.3 above it.", "The remaining notes are on the crystal's structure and ground state.", "The gap of a halide in r²SCAN+rVV10 is typically 25 to 35% too narrow, by our tests."], "values": {"refractive_index_at_long_wavelengths": 1.91, "electronic_permittivity": 3.64, "refractive_index_at_589_nm": 1.95, "refractive_index_at_589_nm_by_polarisation": {"at 12° from a": 1.94, "along b": 1.95, "at 22° from c": 1.95}, "birefringence_at_long_wavelengths": 0.015, "birefringence_at_589_nm": 0.016, "abbe_number": 32, "onset_of_direct_absorption_at_1_per_μm_eV": 5.02, "onset_above_band_gap_eV": 0.14, "onset_of_direct_absorption_at_10_per_μm_eV": 5.36, "direct_absorption_at_589_nm_per_μm": 0, "efficiency_of_an_ideal_solar_cell_0.5_μm_thick_by_direct_absorption_percent": 0.0}, "structure": {"cell": {"a": 6.813, "b": 7.847, "c": 11.753, "beta": 124.24}, "sites": [["Sr", "4e", 0.287, 0.1101, 0.7462], ["Zn", "2a", 0, 0, 0], ["Br", "4e", 0.1375, 0.0233, 0.2495], ["Br", "4e", 0.2174, 0.694, 0.0538], ["Br", "4e", 0.3774, 0.1692, 0.0546]], "relaxed_in": "r²SCAN+rVV10", "starting_structure": "a calculated one from the Alexandria database"}, "ground_state": {"method": "r²SCAN+rVV10", "program": "dft", "energy_above_hull_meV_per_atom": 15, "magnetic_order": "none"}, "notes_on_the_results": {"notes": ["Every transition is moved up by 0.71 eV, which makes the least direct gap 4.88 eV, as in HSE06. That is also its band gap.", "The transition across r²SCAN+rVV10's least direct gap, at Γ, is forbidden or nearly so: its Kane energy 2|p|²/m is under 0.01 eV. The first transition at that point whose mean Kane energy is 1 eV or more lies 0.11 eV higher.", "Some polarisation reaches 1 per μm at 4.98 eV, and at 5.15 eV all of them do, a spread of 0.17 eV. The first polarisation lies at 23° from c and the last along b, 90° apart.", "Up to 12 eV, the mean ε₂, smoothed by 0.1 eV, has peaks of 1.9 at 5.6 eV and 8.5 at 8.0 eV."]}, "run_times": {"this_property": ["HSE06 single point with band energies (18 atoms, 12 k-points, bands at 6 k-points): 37 s on 16 vCPUs (Intel Xeon).", "r²SCAN+rVV10 single point with independent-particle optics (18 atoms, 36 k-points, 186 bands, k·p interpolation between the k-points): 2.6 min on 4 vCPUs (Intel Xeon).", "r²SCAN+rVV10 single point with independent-particle optics (18 atoms, 36 k-points, 1 k-point for the optics, 65 empty bands): 24 s on 16 vCPUs (Intel Xeon).", "Together these used 27 vCPU-minutes."]}}